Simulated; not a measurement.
{"series": "Exchange of dmap in Cu(dmap)2 with a co-reactant, in the gas", "what_changes": "the co-reactant", "about": "These values are gathered from the members' own records, and the series may have further members that aren't given here. A pair of members is compared in the methods that have both. The methods disagree on it if two put it in opposite orders, each by more than any stated margin, and it's otherwise too close to tell if one is within that margin. Signs are counted likewise. A percentage is null where the mean size is within the margin. Agreement between methods doesn't show that they're right.", "quantities": [{"quantity": "the reaction's enthalpy at 298 K, in kJ/mol", "methods_and_checks": ["Single points, in Gaussian bases, on PBE0-D3(BJ) structures, with shared vibrational and spin–orbit terms. CCSD(T) is in a triple-zeta basis, with MP2's correction to quadruple zeta. A member may never have been made. The check that follows covers only the members that are marked as within it. On 30 measured exchange enthalpies (nearly all the mean, per ligand, of replacing all of a centre's halides, methyls or hydrides with HF or water), ωB97M-V is off by a mean of 5 kJ/mol (11%), and passes the marks that were set beforehand."], "members": [{"member": "H2, which leaves H on the centre and gives H–dmap", "ωB97M-V": 122.8, "PBE0-D3(BJ)": 115.6, "r²SCAN-D4": 130.9, "ωB97M(2)": 130.3}, {"member": "HF, which leaves F on the centre and gives H–dmap", "ωB97M-V": 46.9, "PBE0-D3(BJ)": 43.9, "r²SCAN-D4": 50.5, "ωB97M(2)": 60.2}, {"member": "NH3, which leaves NH2 on the centre and gives H–dmap", "ωB97M-V": 109.8, "PBE0-D3(BJ)": 101.4, "r²SCAN-D4": 104.5, "ωB97M(2)": 110.7}, {"member": "H2O, which leaves OH on the centre and gives H–dmap", "ωB97M-V": 90.9, "PBE0-D3(BJ)": 86.1, "r²SCAN-D4": 92.0, "ωB97M(2)": 98.6}], "agreement": {"margin": 4.0, "all methods": {"on_each_member's_sign": {"agree": 4, "disagree": 0}, "on_each_pair's_order": {"agree": 6, "disagree": 0}}, "PBE0-D3(BJ) against ωB97M-V": {"on_each_member's_sign": {"agree": 4, "disagree": 0}, "on_each_pair's_order": {"agree": 6, "disagree": 0}, "mean_difference": -5.85, "mean_absolute_difference_as_percent_of_the_mean_size": 6.3, "mean_absolute_difference_in_changes_between_members_as_percent_of_their_mean_size": 7.5}, "r²SCAN-D4 against ωB97M-V": {"on_each_member's_sign": {"agree": 4, "disagree": 0}, "on_each_pair's_order": {"agree": 6, "disagree": 0}, "mean_difference": 1.88, "mean_absolute_difference_as_percent_of_the_mean_size": 4.9, "mean_absolute_difference_in_changes_between_members_as_percent_of_their_mean_size": 17.3}, "ωB97M(2) against ωB97M-V": {"on_each_member's_sign": {"agree": 4, "disagree": 0}, "on_each_pair's_order": {"agree": 6, "disagree": 0}, "mean_difference": 7.35, "mean_absolute_difference_as_percent_of_the_mean_size": 7.9, "mean_absolute_difference_in_changes_between_members_as_percent_of_their_mean_size": 15.2}}}, {"quantity": "the saddle point's enthalpy over the separate reactants at 298 K, in kJ/mol", "methods_and_checks": ["Single points, in Gaussian bases, on PBE0-D3(BJ) structures, with shared vibrational and spin–orbit terms. CCSD(T) is in a triple-zeta basis, with MP2's correction to quadruple zeta. A member may never have been made. The check that follows covers only the members that are marked as within it. A check on 9 measured activation energies (of β-hydride elimination from alkyls of B, Al and Ga, and of the decay of SiH4, Si2H6 and GeH4) missed its marks, as only 5 gave a saddle in PBE0. With ωB97M-V added for such saddles, 9 of the same cases give one, and ωB97M-V is off by a mean of 10 kJ/mol (6.3%), and most on Si2H6, whose saddle lies under its products. Its changes between like molecules are 83% off, and too few are clear for a verdict. Any complex of the two reactants isn't calculated here. Where a Lewis acid meets a base such as NH3 or H2O, the barrier from their complex can be higher by 100 kJ/mol or more."], "members": [{"member": "H2, which leaves H on the centre and gives H–dmap", "note": "In enthalpy the saddle lies below the separate products, so parting those takes more than this barrier. Oxidative addition followed by reductive elimination, a common path on a centre with d electrons to spare, wasn't searched.", "ωB97M-V": 106.7, "PBE0-D3(BJ)": 94.7, "r²SCAN-D4": 96.8, "ωB97M(2)": 111.4}, {"member": "HF, which leaves F on the centre and gives H–dmap", "note": "The saddle lies below the separate reactants, which first bind to each other. In enthalpy the saddle lies below the separate products, so parting those takes more than this barrier.", "ωB97M-V": -60.4, "PBE0-D3(BJ)": -56.8, "r²SCAN-D4": -62.4, "ωB97M(2)": -52.4}, {"member": "NH3, which leaves NH2 on the centre and gives H–dmap", "note": "In enthalpy the saddle lies below the separate products, so parting those takes more than this barrier.", "ωB97M-V": 40.9, "PBE0-D3(BJ)": 34.3, "r²SCAN-D4": 36.1, "ωB97M(2)": 46.9}, {"member": "H2O, which leaves OH on the centre and gives H–dmap", "note": "In enthalpy the saddle lies below the separate products, so parting those takes more than this barrier.", "ωB97M-V": 1.5, "PBE0-D3(BJ)": 1.5, "r²SCAN-D4": -1.8, "ωB97M(2)": 8.5}], "agreement": {"margin": 4.0, "all methods": {"on_each_member's_sign": {"agree": 3, "disagree": 0, "too_close_to_tell": 1}, "on_each_pair's_order": {"agree": 6, "disagree": 0}}, "PBE0-D3(BJ) against ωB97M-V": {"on_each_member's_sign": {"agree": 3, "disagree": 0, "too_close_to_tell": 1}, "on_each_pair's_order": {"agree": 6, "disagree": 0}, "mean_difference": -3.75, "mean_absolute_difference_as_percent_of_the_mean_size": 10.6, "mean_absolute_difference_in_changes_between_members_as_percent_of_their_mean_size": 9.9}, "r²SCAN-D4 against ωB97M-V": {"on_each_member's_sign": {"agree": 3, "disagree": 0, "too_close_to_tell": 1}, "on_each_pair's_order": {"agree": 6, "disagree": 0}, "mean_difference": -5.0, "mean_absolute_difference_as_percent_of_the_mean_size": 9.5, "mean_absolute_difference_in_changes_between_members_as_percent_of_their_mean_size": 4.7}, "ωB97M(2) against ωB97M-V": {"on_each_member's_sign": {"agree": 3, "disagree": 0, "too_close_to_tell": 1}, "on_each_pair's_order": {"agree": 6, "disagree": 0}, "mean_difference": 6.43, "mean_absolute_difference_as_percent_of_the_mean_size": 12.3, "mean_absolute_difference_in_changes_between_members_as_percent_of_their_mean_size": 2.0}}}]}